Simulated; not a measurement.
{"formula": "Bi4As2Se3", "space_group": "P-3m1", "property": "effective masses", "method": {"name": "r²SCAN+rVV10 without spin–orbit coupling or phonons, as the bare bands' conductivity masses, averaged over each edge's carriers at 300 K", "program": "The DFT code and BoltzTraP2 26.3.1", "known_error": "In our tests on two lead chalcogenides, of whose gaps spin–orbit coupling takes much, masses without it were about four times the measured ones or more."}, "notes": ["A carrier's mass is the harmonic mean over directions.", "The distance to the next band is the least at one k-point, among the states within 0.1 eV of the edge.", "The remaining notes are on the crystal's structure and ground state.", "Without spin–orbit coupling, the gap in r²SCAN+rVV10 of a compound of Pb, Bi or Po can be far wider than the real one, as it is in PbTe and Bi₂Te₃.", "With spin–orbit coupling a gap in r²SCAN+rVV10 is usually too narrow, so it needn't be nearer the real one than the gap without."], "caution": "Some of these results are doubtful; see the notes after them.", "structure": {"cell": {"a": 4.174, "c": 16.701}, "sites": [["Bi", "2c", 0, 0, 0.3271], ["Bi", "2d", "1/3", "2/3", 0.1155], ["As", "2d", "1/3", "2/3", 0.7899], ["Se", "1a", 0, 0, 0], ["Se", "2d", "1/3", "2/3", 0.4186]], "relaxed_in": "r²SCAN+rVV10", "starting_structure": "a calculated one from the Alexandria database"}, "values": {"electron_mass_mₑ": 0.14, "electron_masses_by_direction_mₑ": {"in the ab plane": 0.092, "along c": 3.4}, "electron_density_of_states_mass_mₑ": 0.22, "effective_density_of_conduction_states_at_300_K_per_cm3": 2.6e+18, "conduction_bottom_at": "Γ", "distance_to_the_next_conduction_band_eV": 0.46, "hole_mass_mₑ": 0.32, "hole_masses_by_direction_mₑ": {"in the ab plane": 0.24, "along c": 0.81}, "hole_density_of_states_mass_mₑ": 0.46, "effective_density_of_valence_states_at_300_K_per_cm3": 7.8e+18, "valence_top_at": "Γ", "distance_to_the_next_valence_band_eV": 0.19}, "ground_state": {"method": "r²SCAN+rVV10", "program": "dft", "energy_above_hull_meV_per_atom": 30, "magnetic_order": "none"}, "notes_on_the_results": {"notes": ["Spin–orbit coupling, which is left out, takes much of HSE06's gap, so the real masses may be far from these, and even several times lighter.", "With spin–orbit coupling HSE06 leaves little or no gap, so the real crystal may be a semimetal without these band edges."]}, "run_times": {"this_property": ["r²SCAN+rVV10 single point with band energies (9 atoms, 144 k-points, bands at 36 k-points): 26 s on 4 vCPUs (AMD EPYC).", "r²SCAN+rVV10 single point with band energies, 5 runs (9 atoms, 144 k-points): from 13 s (bands at 215 k-points) to 22 s (bands at 320 k-points) on 16 vCPUs (AMD EPYC), summing to 82 s.", "BoltzTraP2, band interpolation and Boltzmann transport (9 atoms, 4 bands, 662 irreducible k-points): 49 s on 4 vCPUs (AMD EPYC).", "Together these used 27 vCPU-minutes."]}}